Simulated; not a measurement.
{"formula": "C20H15AuN2Sn", "space_group": "C2/c", "property": "band gap under pressure", "method": {"name": "r²SCAN+rVV10, from cells of slightly less and more volume with the shape and atoms relaxed, at 0 K", "program": "dft", "known_error": "In our tests of r²SCAN on nine mostly stiff crystals without moments, the gap's dE/d ln V was on average 1.0 eV from the measured one and its dE/dP 7 meV per GPa, though a soft crystal's error per GPa can be many times that."}, "notes": ["Its molecules, chains or layers are only weakly bound to one another, so the modulus, and any slope per GPa, is rough.", "The slopes leave out spin–orbit coupling, which can change them.", "The remaining notes are on the crystal's structure and ground state.", "The gap in r²SCAN+rVV10 is typically 20 to 30% too narrow, by our tests."], "values": {"gap_slope_with_pressure_meV_per_GPa": -148, "gap_slope_with_log_volume_eV": 2.03, "least_direct_gap_slope_with_log_volume_eV": 1.89, "hydrostatic_bulk_modulus_GPa": 13.7}, "structure": {"cell": {"a": 14.351, "b": 18.52, "c": 7.324, "beta": 113.14}, "sites": [["N", "8f", 0.1043, 0.1944, 0.5822], ["H", "4e", 0, 0.5148, 0.25], ["H", "8f", -0.0022, 0.0833, 0.9205], ["H", "8f", 0.1027, 0.3149, 0.1002], ["H", "8f", 0.1046, 0.4475, 0.1062], ["H", "8f", 0.1206, 0.0073, 0.8476], ["H", "8f", 0.1379, 0.4069, 0.639], ["H", "8f", 0.1983, 0.4883, 0.934], ["H", "8f", 0.2401, 0.1659, 0.4401], ["Au", "4c", 0.25, 0.25, 0], ["Sn", "4e", 0, 0.19, 0.25], ["C", "4e", 0, 0.3052, 0.25], ["C", "4e", 0, 0.4562, 0.25], ["C", "8f", 0.0575, 0.3434, 0.1667], ["C", "8f", 0.0582, 0.4185, 0.1682], ["C", "8f", 0.0774, 0.0852, 0.0183], ["C", "8f", 0.11, 0.1301, 0.1852], ["C", "8f", 0.1463, 0.0427, 0.9761], ["C", "8f", 0.1575, 0.2138, 0.7393], ["C", "8f", 0.2129, 0.132, 0.3087], ["C", "8f", 0.2178, 0.4097, 0.7352], ["C", "8f", 0.2487, 0.0454, 0.0992]], "relaxed_in": "r²SCAN+rVV10", "starting_structure": "a measured one from the Crystallography Open Database"}, "ground_state": {"method": "r²SCAN+rVV10", "program": "dft", "energy_above_hull_meV_per_atom": 254, "band_gap_eV": 4.06, "band_gap_with_spin_orbit_eV": 3.98, "magnetic_order": "none"}, "notes_on_the_results": {"notes": ["With 2% less and more volume (steps of 0.02 in ln V), and the shape and atoms relaxed, the pressure changes by +0.30 and −0.24 GPa, which is a bulk modulus of 13.7 GPa. Each 1% of volume changes a by 0.65%, b by 0.25% and c by 0.26%, and the angles too.", "The r²SCAN+rVV10 gap changes by −43 meV when squeezed and by +38 meV when stretched, so dE/d ln V is 2.03 eV and dE/dP is −148.4 meV per GPa.", "The least direct gap changes by −40 meV when squeezed and by +36 meV when stretched, so its dE/d ln V is 1.89 eV and its dE/dP is −137.7 meV per GPa."]}, "run_times": {"this_property": ["r²SCAN+rVV10 relaxation in a fixed cell, 7 runs (78 atoms, 45 k-points): from 15 s (1 step) to 88 s (7 steps) on 16 vCPUs, summing to 7.0 min.", "r²SCAN+rVV10 single point with band energies, 3 runs (78 atoms, 12 k-points, bands at 40 k-points): 29 to 52 s each on 16 vCPUs (Intel Xeon), summing to 2.0 min.", "Together these used 2.4 vCPU-hours."]}}